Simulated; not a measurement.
{"formula": "Pt2MnAl", "space_group": "P4/mmm", "property": "optical response and colour of a metal", "method": {"name": "r²SCAN", "program": "dft", "known_error": "In our tests on 21 metals, its reflectance near 633 nm missed the measured one by 4 percentage points in the median, but by 19 to 28 in copper, TiN and AuAl₂, and in an earlier test by 38 in VN."}, "notes": ["The spectrum is that of independent particles, without local fields or spin–orbit coupling. The free electrons' damping isn't calculated, but taken as 0.1 eV. The transitions between bands are smeared by 0.1 eV, and their lifetimes, which would smooth peaks and dips, are left out.", "A reflectance is a flat surface's at normal incidence, and the colour is that of its mirror reflection in daylight. They and ε are means over polarisations. The film is free-standing and has that mean ε, and the sunlight is AM1.5G. The sphere is far smaller than the wavelength, and a value for a range is a mean over photon energy. The dip is the lowest clear local minimum from 390 to 750 nm, and its place is only rough.", "These are the figures of the magnetic order that is given, and can change much with that order. The plasma energy and colour can be far off if the moments are false.", "The lowest plasmon is taken as the first energy at which ε₁ rises through zero with an ε₂ under 2, or under 5 if that zero is sharp. The strongest peak of energy loss can lie far higher. Over 8 eV ε₁ often grazes zero, so the plasmon can be many eV wide, and another zero could have counted. Its energy hasn't been tested against measurement.", "The remaining notes are on the crystal's structure and ground state.", "r²SCAN can give a metal moments that are too large, or that the real one lacks, and can choose the wrong order."], "values": {"unscreened_plasma_energy_of_free_electrons_eV": 4.87, "least_unscreened_plasma_energy_over_polarisations_eV": 3.26, "polarisation_of_plasmon_and_onset": "along c", "lowest_plasmon_eV": 17.84, "interband_onset_eV": null, "reflectance_percent": {"450 nm": 45, "550 nm": 44, "633 nm": 55, "650 nm": 56}, "permittivity_at_633_nm": {"ε1": -0.2, "ε2": 17}, "dip_in_reflectance": {"wavelength_nm": 500, "reflectance_percent": 43}, "interband_ε2": {"0.5 eV": 39, "0.75 eV": 37, "1 eV": 35, "1.25 eV": 27, "1.5 eV": 19, "2 eV": 16, "3 eV": 14, "5 eV": 7.3}, "plasmonic_quality_−ε1/ε2_at_633_nm": 0.01, "colour_CIELAB": {"L*": 73, "a*": 7, "b*": 2, "C*": 7}, "sunlight_absorbed_by_an_opaque_piece_percent": 43, "daylight_through_a_10_nm_film_percent": 31, "width_of_hyperbolic_range_eV": 0.0, "absorption_of_a_small_sphere_in_water_um2_per_um3": {"400 to 700 nm": 15, "700 to 1350 nm": 4.7}, "mean_interband_ε2_from_800_to_2500_nm": 31}, "structure": {"cell": {"a": 4.019, "c": 3.591}, "sites": [["Pt", "2e", 0, 0.5, 0.5], ["Mn", "1a", 0, 0, 0], ["Al", "1c", 0.5, 0.5, 0]], "relaxed_in": "r²SCAN", "starting_structure": "a calculated one from the Open Quantum Materials Database"}, "ground_state": {"method": "r²SCAN", "program": "dft", "energy_above_hull_meV_per_atom": 20, "magnetic_order": "antiferromagnetic"}, "notes_on_the_results": {"notes": ["The free electrons' plasma energy is 4.87 eV (3.3 across c and 7.1 along c). The plasmon is given for light polarised along c, where the crystal conducts best. That polarisation's ε₁ first rises through zero at 2.14 eV, but with an ε₂ of 6.8 that is too damped to count as a plasmon. The lowest zero that is sharp, or has little loss, is the plasmon at 17.84 eV.", "Up to 8 eV, the mean ε₂ of the transitions between bands has local peaks of 39 at 0.6 eV and 19 at 3.3 eV. For light polarised along c, the ε₂ of the transitions between bands is already over 1 at 0.3 eV, the lowest energy that is looked at, so no onset is given. A clear window, in which it stays under 1 just above the plasmon, is looked for only where the plasmon lies under 5 eV.", "At 633 nm, by axis, ε is 2.2 + 22i across c and −5.1 + 6.7i along c. Depending on the polarisation, it reflects 53% across c and 57% along c, a contrast of 4 points.", "Between 0.5 and 5 eV, a small sphere of it in water absorbs with its most prominent peak at 2.05 eV, where its cross-section for each volume is 18 μm² per μm³ and ε is −2.4 + 6.5i for the polarisation that absorbs most. By 5 eV that cross-section has risen further, to 69. The sphere's plasmon needs ε₁ near −3.5 and a small ε₂.", "From 1.31 eV to 2.13 eV, ε₁ is negative for one polarisation and positive for another, and that is the widest of several such stretches. But to count as hyperbolic it has to be larger in size than ε₂ in both, and no such range is 0.05 eV wide. Within that stretch it comes nearest at 1.56 eV, where ε is 7.4 + 23i across c and −19 + 13i along c."]}, "run_times": {"this_property": ["r²SCAN single point with independent-particle optics (8 atoms, 720 k-points, 360-point k-mesh for the optics, 124 bands, k·p interpolation between the k-points, spin-polarised): 4.2 min on 4 vCPUs (Intel Xeon)."]}}